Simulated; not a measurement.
{"material": "amorphous SiO₂/largely crystalline HfO₂ with an oxide layer of 50% B and 50% Ra", "family": "dipole layers between amorphous silica and largely crystalline hafnia", "design": {"dopant": "Ra", "codopant": "B", "share": 50}, "added_cations_1e14_per_cm2": {"B": 3.63, "Ra": 3.63}, "method": "Learned potentials made this structure. NEP89 quenched the two films, and PET-MAD relaxed them, and then, with every mass set to 25 u, melted the middle of the stack at 5000 K, held it at 3200 K for 4.5 ps, cooled it to 1400 K in 9 ps and then to 100 K, and relaxed it. r²SCAN at 500 eV (PAW, Γ point, dipole correction) then relaxed it for up to 12 steps, towards 0.12 eV/Å. Atoms tagged 0 stayed where the potentials put them, and those tagged 2 moved as one body. The undoped stacks' and crystalline oxides' values were calculated beforehand in the DFT code, with the same PAW files. A threshold shift is the vacuum step of a blank, which is the same stack with a layer of HfO₂, less this stack's.", "check_against_measurements": "This method missed its check: for six elements, differences between mean shifts were 0.32 V off, where 0.25 was allowed and predicting no change gives 0.44. That supports a large change's direction, and not its size. The other quantities are unchecked. No measured shift was compared for B. No measured shift was compared for Ra.", "limits": "There is no silicon channel, gate metal or fixed charge, and the layer was put at the interface by hand. The potentials have no explicit long-range electrostatics. PET-MAD's energies favour large dipoles more than r²SCAN's do, so it probably exaggerates differences between layers. The slab's free faces can set its gap. The melt's height is fixed by an assumed volume for each oxide, which the added thickness mostly repeats.", "note": "This is one small glass. Its step scatters from glass to glass by 0.6 to 1.2 V, depending on the layer, so only the mean of many is a prediction. A state's shares are as the DFT code divides it among the atoms, and another division would give other shares.", "zero_of_the_shifts": "The blank only adds HfO₂ to HfO₂, which should shift nothing, yet its vacuum step lies 0.26 ± 0.05 V from that of the stack with no layer, for an unknown cause. So the zero of these shifts is unsure by about that much, and those from the blank were mostly more negative than the measured ones.", "threshold_shift_of_all_cells_V": {"mean": -0.933, "standard_error": 0.08, "cells": 128, "mean_from_the_stack_with_no_layer": -0.669}, "r2SCAN": {"vacuum_step_hafnia_less_silica_eV": 0.007, "slab_gap_eV": 4.093, "highest_filled_state_shares": {"O": 0.95, "Si": 0.0, "Hf": 0.05, "B": 0.0, "Ra": 0.0}, "lowest_empty_state_shares": {"O": 0.68, "Si": 0.2, "Hf": 0.03, "B": 0.04, "Ra": 0.04}, "threshold_shift_V": -1.403, "largest_force_left_eV_per_angstrom": 0.111, "dopants": {"B": {"effective_coordination_number": 2.74, "oxygen_bond_angstrom": 1.345, "share_of_its_oxygens_on_Si": 0.09, "share_of_its_oxygens_on_Hf": 0.82}, "Ra": {"effective_coordination_number": 6.85, "oxygen_bond_angstrom": 2.873, "share_of_its_oxygens_on_Si": 0.09, "share_of_its_oxygens_on_Hf": 0.91}}, "Si_O_Si_bridges": 46, "oxygens_on_one_Si": 4, "O_O_bonds": 0}, "structure_from_the_learned_potentials": {"cell_angstrom": [10.5, 10.5, 29.0], "elements": "O O Si O Si O O O O O Si Si O O O O O O O Si O O Si O O O O O Si O O O O Si O Si O Si O O Si O O O Si O O O Si O Si Si Si Si Si O O O O O O O O O Si Si Si Si O Si O Si O O O Hf O O O O O O O Hf Hf O O O O O Hf Hf O O O O O O Hf Hf O O Hf O Hf O O Hf Hf O Hf Hf O O Hf O Hf O O Hf O O O O O O Hf O Hf O O Hf O O O Hf O Hf Hf O O Hf Hf O B O O Ra O O O Ra O O B O B O Ra O Ra B", "tags": "111011001000011111000100110010101011101010011011010000000011000001111111212212121112222111212211112111111221122112221222212122221122111211222112111111111111111111", "positions_angstrom": [[4.341, 4.721, 11.141], [10.162, 4.677, 9.352], [2.439, 0.395, 9.319], [2.556, 7.418, 8.602], [2.183, 2.12, 11.561], [9.43, 10.322, 12.684], [2.048, 0.667, 7.775], [3.734, 3.728, 5.842], [1.569, 9.582, 9.734], [0.396, 8.59, 7.558], [4.088, 7.032, 8.252], [5.14, 9.681, 6.723], [4.251, 5.845, 7.165], [5.4, 10.312, 12.309], [6.361, 6.388, 11.552], [9.306, 2.424, 13.371], [0.33, 7.259, 9.845], [5.015, 8.804, 14.184], [7.866, 5.01, 7.453], [4.957, 4.532, 6.526], [5.914, 10.472, 7.925], [8.185, 0.038, 9.199], [1.022, 4.642, 8.416], [4.654, 8.32, 7.462], [6.262, 1.464, 10.434], [6.625, 8.706, 10.11], [7.579, 8.41, 7.753], [7.849, 2.363, 8.192], [9.747, 1.34, 12.241], [9.134, 9.117, 5.681], [0.895, 1.418, 12.244], [1.551, 3.405, 7.504], [2.236, 6.251, 11.927], [1.189, 8.236, 8.906], [0.324, 8.006, 12.823], [9.826, 6.041, 10.194], [8.367, 6.679, 10.019], [7.139, 3.821, 8.272], [6.755, 4.391, 9.809], [9.204, 5.132, 5.31], [2.729, 4.95, 11.059], [6.347, 9.361, 5.648], [3.873, 10.435, 6.05], [2.219, 4.93, 9.514], [7.375, 7.545, 10.989], [7.524, 7.031, 5.566], [0.777, 5.644, 14.071], [1.962, 1.785, 9.998], [2.306, 0.413, 6.192], [3.975, 0.158, 9.892], [7.704, 5.474, 5.904], [7.001, 9.549, 8.748], [0.225, 5.644, 5.697], [2.143, 3.384, 5.962], [7.676, 8.526, 6.128], [5.615, 3.677, 7.743], [6.231, 4.824, 5.498], [2.024, 1.841, 5.458], [4.99, 6.531, 9.463], [8.941, 1.802, 10.863], [0.423, 7.21, 5.241], [0.58, 5.734, 7.291], [1.295, 9.807, 5.526], [1.266, 4.502, 5.133], [0.193, 8.676, 5.966], [5.646, 5.425, 10.45], [0.765, 6.456, 12.65], [7.792, 1.506, 9.722], [10.153, 5.662, 11.752], [9.363, 8.76, 13.17], [8.181, 8.127, 12.243], [4.889, 0.8, 11.121], [9.111, 6.916, 22.033], [9.346, 3.74, 16.102], [7.361, 9.668, 23.806], [5.614, 8.38, 23.426], [5.915, 7.868, 18.679], [2.115, 4.396, 21.843], [5.911, 2.56, 18.723], [3.865, 1.986, 23.865], [8.374, 5.096, 13.933], [3.62, 3.252, 19.625], [0.254, 0.403, 20.235], [9.117, 3.137, 23.431], [0.363, 0.552, 22.332], [5.619, 4.388, 21.846], [0.367, 1.986, 23.86], [3.742, 1.728, 11.904], [0.706, 3.175, 20.274], [7.308, 10.332, 20.073], [9.112, 8.38, 23.425], [9.149, 9.528, 19.6], [3.858, 9.67, 23.8], [7.362, 7.228, 23.853], [3.965, 0.406, 20.168], [3.95, 7.811, 16.567], [3.893, 5.678, 20.175], [7.234, 5.339, 20.168], [7.363, 5.797, 22.326], [10.208, 3.894, 14.321], [8.663, 7.649, 19.399], [3.537, 8.46, 19.529], [5.522, 9.494, 19.655], [5.3, 5.265, 17.891], [2.029, 9.764, 19.741], [3.86, 7.23, 23.852], [3.863, 4.425, 23.798], [4.087, 6.859, 18.399], [2.029, 4.556, 19.604], [0.358, 9.671, 23.797], [3.861, 5.799, 22.326], [5.518, 4.319, 19.646], [9.244, 5.774, 17.418], [7.367, 1.984, 23.867], [3.864, 0.552, 22.338], [0.365, 4.427, 23.794], [1.797, 1.583, 16.255], [5.617, 9.638, 21.848], [2.114, 6.918, 22.028], [5.617, 3.134, 23.433], [2.116, 1.666, 22.044], [2.062, 0.777, 18.329], [5.613, 6.912, 22.036], [0.464, 5.826, 20.18], [2.11, 9.642, 21.842], [9.115, 4.391, 21.843], [2.116, 3.138, 23.429], [5.616, 1.663, 22.051], [4.08, 1.683, 18.526], [9.034, 0.909, 18.305], [9.114, 1.667, 22.047], [7.364, 0.549, 22.339], [2.41, 5.766, 17.93], [5.582, 0.446, 14.699], [9.09, 8.504, 14.71], [2.112, 8.382, 23.422], [10.434, 0.614, 16.423], [0.18, 2.09, 18.875], [0.362, 5.801, 22.321], [7.368, 4.424, 23.801], [9.107, 9.642, 21.846], [9.084, 5.757, 19.54], [4.309, 9.674, 15.923], [0.363, 7.231, 23.848], [9.308, 4.402, 17.299], [2.059, 3.708, 11.881], [1.365, 3.135, 17.659], [0.753, 8.023, 16.4], [5.122, 10.415, 17.739], [2.488, 10.252, 15.624], [3.752, 2.148, 16.566], [3.455, 4.75, 15.468], [6.124, 4.377, 14.774], [9.22, 3.73, 18.488], [7.221, 4.727, 14.272], [8.932, 9.373, 17.322], [9.474, 0.117, 17.241], [0.597, 8.75, 18.919], [7.248, 7.473, 16.335], [1.373, 2.942, 14.85], [7.011, 1.998, 16.431], [5.379, 10.03, 13.667]]}, "structure_after_r2SCAN": {"cell_angstrom": [10.5, 10.5, 29.0], "elements": "O O Si O Si O O O O O Si Si O O O O O O O Si O O Si O O O O O Si O O O O Si O Si O Si O O Si O O O Si O O O Si O Si Si Si Si Si O O O O O O O O O Si Si Si Si O Si O Si O O O Hf O O O O O O O Hf Hf O O O O O Hf Hf O O O O O O Hf Hf O O Hf O Hf O O Hf Hf O Hf Hf O O Hf O Hf O O Hf O O O O O O Hf O Hf O O Hf O O O Hf O Hf Hf O O Hf Hf O B O O Ra O O O Ra O O B O B O Ra O Ra B", "tags": "111011001000011111000100110010101011101010011011010000000011000001111111212212121112222111212211112111111221122112221222212122221122111211222112111111111111111111", "positions_angstrom": [[4.33, 4.758, 11.106], [10.178, 4.66, 9.37], [2.402, 0.419, 9.325], [2.556, 7.418, 8.602], [2.151, 2.216, 11.51], [9.333, 10.535, 12.599], [2.048, 0.667, 7.775], [3.734, 3.728, 5.842], [1.562, 9.584, 9.729], [0.396, 8.59, 7.558], [4.088, 7.032, 8.252], [5.14, 9.681, 6.723], [4.251, 5.845, 7.165], [5.406, 10.422, 12.193], [6.354, 6.426, 11.536], [9.285, 2.722, 13.178], [0.308, 7.252, 9.806], [5.161, 9.144, 14.232], [7.866, 5.01, 7.453], [4.957, 4.532, 6.526], [5.914, 10.472, 7.925], [8.172, 0.035, 9.227], [1.022, 4.642, 8.416], [4.654, 8.32, 7.462], [6.248, 1.544, 10.344], [6.567, 8.679, 10.05], [7.579, 8.41, 7.753], [7.849, 2.363, 8.192], [9.73, 1.537, 12.177], [9.134, 9.117, 5.681], [0.88, 1.518, 12.218], [1.551, 3.405, 7.504], [2.266, 6.403, 11.784], [1.189, 8.236, 8.906], [0.337, 8.266, 12.522], [9.821, 6.035, 10.19], [8.352, 6.636, 9.999], [7.139, 3.821, 8.272], [6.754, 4.406, 9.8], [9.204, 5.132, 5.31], [2.728, 5.037, 11.001], [6.347, 9.361, 5.648], [3.873, 10.435, 6.05], [2.248, 4.978, 9.446], [7.368, 7.562, 10.932], [7.524, 7.031, 5.566], [0.81, 6.084, 14.007], [1.899, 1.814, 9.961], [2.306, 0.413, 6.192], [3.951, 0.222, 9.84], [7.704, 5.474, 5.904], [7.001, 9.549, 8.748], [0.225, 5.644, 5.697], [2.143, 3.384, 5.962], [7.676, 8.526, 6.128], [5.615, 3.677, 7.743], [6.231, 4.824, 5.498], [2.024, 1.841, 5.458], [5.009, 6.537, 9.442], [8.962, 1.924, 10.752], [0.423, 7.21, 5.241], [0.58, 5.734, 7.291], [1.295, 9.807, 5.526], [1.266, 4.502, 5.133], [0.193, 8.676, 5.966], [5.65, 5.442, 10.445], [0.821, 6.726, 12.524], [7.793, 1.529, 9.696], [10.224, 5.733, 11.757], [9.369, 8.95, 12.985], [8.216, 8.278, 12.055], [4.869, 0.908, 11.036], [8.863, 7.498, 21.741], [9.207, 4.286, 15.774], [7.113, 10.25, 23.514], [5.366, 8.961, 23.134], [5.669, 8.455, 18.418], [1.868, 4.978, 21.551], [5.692, 3.162, 18.438], [3.617, 2.568, 23.573], [8.235, 5.442, 13.528], [3.393, 3.85, 19.326], [0.02, 0.994, 19.942], [8.87, 3.719, 23.139], [0.115, 1.134, 22.04], [5.371, 4.969, 21.554], [0.119, 2.568, 23.568], [3.724, 1.845, 11.798], [0.439, 3.75, 19.966], [7.085, 10.885, 19.785], [8.864, 8.962, 23.133], [8.926, 10.072, 19.285], [3.611, 10.252, 23.508], [7.115, 7.81, 23.561], [3.733, 1.009, 19.894], [3.61, 8.394, 16.357], [3.656, 6.263, 19.903], [7.003, 5.915, 19.87], [7.115, 6.379, 22.034], [10.094, 4.345, 14.007], [8.431, 8.185, 19.053], [3.304, 9.056, 19.299], [5.29, 10.07, 19.399], [5.063, 5.876, 17.622], [1.789, 10.359, 19.465], [3.612, 7.812, 23.56], [3.615, 5.007, 23.506], [3.846, 7.463, 18.168], [1.786, 5.121, 19.32], [0.111, 10.253, 23.505], [3.614, 6.381, 22.034], [5.288, 4.908, 19.36], [9.132, 6.309, 17.114], [7.119, 2.566, 23.575], [3.616, 1.134, 22.046], [0.117, 5.008, 23.502], [1.632, 2.046, 15.96], [5.369, 10.22, 21.556], [1.866, 7.5, 21.736], [5.37, 3.716, 23.141], [1.868, 2.248, 21.752], [1.865, 1.333, 18.024], [5.365, 7.494, 21.744], [0.218, 6.394, 19.895], [1.863, 10.224, 21.55], [8.868, 4.973, 21.551], [1.868, 3.72, 23.137], [5.368, 2.245, 21.759], [3.878, 2.272, 18.259], [8.82, 1.444, 17.998], [8.866, 2.248, 21.755], [7.117, 1.131, 22.047], [2.155, 6.364, 17.693], [5.413, 0.905, 14.446], [9.097, 8.64, 14.496], [1.864, 8.964, 23.13], [10.247, 1.182, 16.144], [-0.041, 2.664, 18.551], [0.114, 6.383, 22.029], [7.12, 5.006, 23.509], [8.859, 10.223, 21.554], [8.859, 6.294, 19.238], [4.142, 10.213, 15.75], [0.116, 7.812, 23.556], [9.158, 4.941, 16.977], [2.001, 3.81, 11.769], [1.188, 3.702, 17.373], [0.634, 8.414, 16.2], [4.92, 10.996, 17.5], [2.356, 10.781, 15.281], [3.579, 2.644, 16.287], [3.262, 5.231, 15.429], [6.015, 4.966, 14.594], [8.972, 4.26, 18.153], [7.082, 5.219, 13.978], [8.743, 9.917, 16.99], [9.285, 0.65, 16.94], [0.37, 9.321, 18.68], [7.084, 7.919, 16.168], [1.223, 3.396, 14.562], [6.827, 2.542, 16.152], [5.384, 10.331, 13.578]]}, "run_times": ["melt and quench of 2 cells with the learned potential PET-MAD, 64 runs (162 atoms): 3,363 to 5,382 s each on 4 vCPUs (AMD EPYC).", "r²SCAN relaxation, 128 runs (162 atoms): 277 to 1,927 s each on 16 vCPUs (AMD EPYC, Intel Xeon).", "HSE06 single point, 4 runs (162 atoms): 402 to 919 s each on 16 vCPUs (AMD EPYC, Intel Xeon)."]}